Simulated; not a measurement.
{"material": "amorphous SiO₂/largely crystalline HfO₂ with an oxide layer of 75% Ga and 25% C", "family": "dipole layers between amorphous silica and largely crystalline hafnia", "design": {"dopant": "C", "codopant": "Ga", "share": 75}, "added_cations_1e14_per_cm2": {"C": 1.81, "Ga": 5.44}, "method": "Learned potentials made this structure. NEP89 quenched the two films, and PET-MAD relaxed them, and then, with every mass set to 25 u, melted the middle of the stack at 5000 K, held it at 3200 K for 4.5 ps, cooled it to 1400 K in 9 ps and then to 100 K, and relaxed it. r²SCAN at 500 eV (PAW, Γ point, dipole correction) then relaxed it for up to 12 steps, towards 0.12 eV/Å. Atoms tagged 0 stayed where the potentials put them, and those tagged 2 moved as one body. The undoped stacks' and crystalline oxides' values were calculated beforehand in the DFT code, with the same PAW files. A threshold shift is the vacuum step of a blank, which is the same stack with a layer of HfO₂, less this stack's. In trials with C alone, no chain of bonds joined the silica to the hafnia in 12 of 16 cells. The shift of such a cell is that of two separate faces with the oxide between them, and not of a bonded gate stack. About half of the carbon was free CO₂.", "check_against_measurements": "This method missed its check: for six elements, differences between mean shifts were 0.32 V off, where 0.25 was allowed and predicting no change gives 0.44. That supports a large change's direction, and not its size. The other quantities are unchecked. No measured shift was compared for C. No measured shift was compared for Ga.", "limits": "There is no silicon channel, gate metal or fixed charge, and the layer was put at the interface by hand. The potentials have no explicit long-range electrostatics. PET-MAD's energies favour large dipoles more than r²SCAN's do, so it probably exaggerates differences between layers. The slab's free faces can set its gap. The melt's height is fixed by an assumed volume for each oxide, which the added thickness mostly repeats.", "note": "This is one small glass. Its step scatters from glass to glass by 0.6 to 1.2 V, depending on the layer, so only the mean of many is a prediction. A state's shares are as the DFT code divides it among the atoms, and another division would give other shares.", "zero_of_the_shifts": "The blank only adds HfO₂ to HfO₂, which should shift nothing, yet its vacuum step lies 0.26 ± 0.05 V from that of the stack with no layer, for an unknown cause. So the zero of these shifts is unsure by about that much, and those from the blank were mostly more negative than the measured ones.", "threshold_shift_of_all_cells_V": {"mean": 0.051, "standard_error": 0.082, "cells": 126, "mean_from_the_stack_with_no_layer": 0.314}, "r2SCAN": {"vacuum_step_hafnia_less_silica_eV": -1.266, "slab_gap_eV": 4.351, "highest_filled_state_shares": {"O": 0.95, "Si": 0.0, "Hf": 0.03, "Ga": 0.02, "C": 0.0}, "lowest_empty_state_shares": {"O": 0.41, "Si": 0.01, "Hf": 0.56, "Ga": 0.02, "C": 0.0}, "threshold_shift_V": -0.374, "largest_force_left_eV_per_angstrom": 0.066, "dopants": {"C": {"effective_coordination_number": 2.4, "oxygen_bond_angstrom": 1.219, "share_of_its_oxygens_on_Si": 0.0, "share_of_its_oxygens_on_Hf": 0.6}, "Ga": {"effective_coordination_number": 4.1, "oxygen_bond_angstrom": 1.866, "share_of_its_oxygens_on_Si": 0.39, "share_of_its_oxygens_on_Hf": 0.52}}, "Si_O_Si_bridges": 43, "oxygens_on_one_Si": 9, "O_O_bonds": 0}, "HSE06_on_that_structure": {"vacuum_step_hafnia_less_silica_eV": -1.35, "slab_gap_eV": 5.458}, "structure_from_the_learned_potentials": {"cell_angstrom": [10.5, 10.5, 29.0], "elements": "O O Si O Si O Si O O O O Si O Si O O Si O O O O O O Si O O O O Si O O O Si Si Si O O Si O O Si O Si O O Si Si O O Si O Si Si O Si Si O O O O O O O O O O O Si O O Si Si O O Hf Hf O O O Hf Hf O O O O Hf Hf O Hf O Hf Hf O O O O O O O Hf Hf O O O O O O O O O Hf Hf O O O Hf Hf O O Hf O Hf O O O O Hf O Hf Hf O Hf Hf O O O O O Hf O Hf O O O Ga O Ga O O O O C O Ga Ga O O O O C O Ga O Ga O", "tags": "000011001110110101010000001100001000010110110011101011110100011001001010111221221112122122212111212211112111122112121222212221112221122212121221111111111111111111111", "positions_angstrom": [[2.664, 7.051, 7.458], [5.564, 3.476, 7.929], [6.219, 0.589, 6.959], [2.446, 10.055, 8.869], [3.954, 2.534, 11.722], [8.582, 1.221, 10.351], [6.163, 3.412, 6.428], [1.375, 8.033, 5.425], [4.493, 3.819, 17.415], [6.554, 6.748, 10.046], [8.982, 9.08, 10.974], [8.824, 4.387, 7.246], [4.99, 6.05, 12.124], [6.226, 2.086, 13.674], [7.292, 1.156, 8.071], [0.969, 5.16, 11.562], [5.41, 6.345, 5.935], [4.012, 7.093, 9.815], [6.736, 7.254, 5.626], [0.306, 0.105, 10.021], [0.376, 8.959, 7.676], [8.032, 5.595, 7.926], [9.531, 3.603, 8.487], [0.558, 3.048, 8.509], [3.46, 4.846, 8.507], [6.916, 9.828, 6.224], [5.095, 2.913, 12.819], [3.738, 0.941, 11.647], [0.179, 8.973, 6.078], [4.008, 6.889, 5.241], [3.392, 2.081, 8.529], [5.607, 4.732, 5.611], [1.071, 3.557, 11.554], [7.649, 8.38, 6.416], [3.836, 6.4, 8.385], [9.908, 4.815, 6.106], [5.872, 1.86, 5.962], [9.566, 0.087, 11.038], [5.21, 6.528, 7.534], [0.836, 8.128, 10.081], [9.311, 2.018, 13.223], [7.77, 8.082, 8.027], [5.216, 7.143, 10.951], [9.133, 6.713, 9.932], [9.162, 8.438, 5.779], [3.307, 0.58, 7.907], [7.798, 6.779, 9.02], [9.662, 0.55, 12.563], [10.307, 3.002, 12.404], [0.934, 4.253, 6.0], [2.507, 3.148, 12.174], [4.21, 3.451, 8.793], [7.221, 0.973, 9.634], [9.627, 1.893, 14.784], [0.999, 9.424, 9.12], [0.884, 6.181, 12.841], [0.987, 2.714, 5.379], [4.508, 3.309, 10.377], [1.383, 4.032, 7.53], [1.86, 5.415, 5.367], [4.829, 0.07, 7.655], [1.05, 3.015, 10.022], [5.974, 0.468, 10.338], [2.594, 0.757, 6.452], [7.766, 3.491, 6.447], [7.749, 2.455, 13.133], [0.278, 0.039, 5.571], [2.464, 6.873, 5.838], [5.283, 8.595, 11.613], [0.528, 1.597, 7.76], [9.944, 7.745, 10.855], [1.073, 1.298, 6.23], [10.162, 5.31, 18.195], [1.46, 0.459, 16.248], [8.664, 5.226, 19.626], [2.542, 8.726, 23.338], [1.072, 8.73, 21.945], [3.128, 1.724, 15.482], [9.043, 8.738, 21.738], [2.544, 1.725, 23.338], [8.799, 8.814, 19.633], [10.236, 0.059, 20.027], [6.97, 5.196, 18.233], [1.397, 10.478, 23.759], [10.211, 1.679, 17.867], [2.543, 5.223, 23.336], [10.46, 3.476, 22.223], [2.227, 4.426, 19.35], [7.797, 5.228, 23.322], [3.841, 6.975, 23.708], [5.206, 6.977, 22.232], [3.748, 1.558, 19.652], [3.84, 10.476, 23.713], [7.652, 3.418, 19.841], [7.497, 1.649, 17.993], [4.425, 6.392, 17.681], [9.043, 1.727, 21.74], [5.072, 1.358, 18.188], [1.075, 5.225, 21.94], [5.204, 10.477, 22.235], [3.911, 5.325, 19.377], [7.33, 8.949, 18.107], [4.981, 10.352, 20.132], [2.199, 8.802, 17.997], [3.789, 8.731, 21.752], [10.198, 7.03, 20.12], [10.217, 8.764, 18.151], [4.881, 3.454, 19.977], [2.129, 1.862, 18.523], [6.318, 8.728, 21.939], [5.207, 3.476, 22.232], [0.841, 3.519, 18.43], [10.15, 3.387, 20.055], [6.321, 1.725, 21.946], [1.105, 3.601, 16.386], [10.462, 6.977, 22.221], [3.611, 8.709, 19.64], [9.094, 6.98, 23.69], [6.65, 10.475, 23.757], [7.796, 8.728, 23.324], [9.046, 5.229, 21.737], [6.268, 7.188, 18.306], [1.396, 3.477, 23.759], [9.092, 10.48, 23.701], [3.793, 1.724, 21.752], [2.467, 10.381, 19.926], [1.059, 0.0, 18.466], [3.427, 10.012, 15.798], [7.798, 1.726, 23.328], [10.458, 10.48, 22.225], [3.841, 3.472, 23.708], [3.554, 7.889, 16.518], [8.789, 1.711, 19.568], [6.321, 5.228, 21.938], [6.651, 3.48, 23.753], [1.399, 6.974, 23.754], [5.076, 7.038, 20.061], [9.091, 3.478, 23.694], [0.878, 7.078, 18.44], [3.792, 5.223, 21.752], [6.225, 3.198, 18.277], [1.074, 1.728, 21.943], [6.652, 6.979, 23.752], [7.73, 7.049, 19.755], [5.16, 10.339, 11.946], [3.387, 4.686, 14.754], [3.937, 6.225, 13.577], [0.402, 5.415, 14.191], [2.507, 6.946, 19.66], [6.021, 0.5, 13.418], [7.093, 7.003, 16.107], [2.762, 0.565, 15.826], [2.294, 6.873, 13.14], [6.328, 0.0, 18.609], [1.676, 5.119, 15.421], [10.255, 7.256, 12.35], [5.949, 2.658, 15.198], [4.418, 7.37, 14.918], [4.837, 8.821, 17.964], [7.792, 7.686, 15.443], [1.867, 6.566, 16.623], [4.299, 3.316, 15.646], [8.478, 8.326, 14.807], [0.315, 1.965, 16.033], [7.698, 0.04, 19.984]]}, "structure_after_r2SCAN": {"cell_angstrom": [10.5, 10.5, 29.0], "elements": "O O Si O Si O Si O O O O Si O Si O O Si O O O O O O Si O O O O Si O O O Si Si Si O O Si O O Si O Si O O Si Si O O Si O Si Si O Si Si O O O O O O O O O O O Si O O Si Si O O Hf Hf O O O Hf Hf O O O O Hf Hf O Hf O Hf Hf O O O O O O O Hf Hf O O O O O O O O O Hf Hf O O O Hf Hf O O Hf O Hf O O O O Hf O Hf Hf O Hf Hf O O O O O Hf O Hf O O O Ga O Ga O O O O C O Ga Ga O O O O C O Ga O Ga O", "tags": "000011001110110101010000001100001000010110110011101011110100011001001010111221221112122122212111212211112111122112121222212221112221122212121221111111111111111111111", "positions_angstrom": [[2.664, 7.051, 7.458], [5.564, 3.476, 7.929], [6.219, 0.589, 6.959], [2.446, 10.055, 8.869], [4.098, 2.508, 11.732], [8.556, 1.159, 10.395], [6.163, 3.412, 6.428], [1.375, 8.033, 5.425], [4.926, 3.832, 17.281], [6.598, 6.793, 10.006], [9.055, 9.061, 11.06], [8.824, 4.387, 7.246], [5.078, 5.898, 11.924], [6.461, 2.074, 13.612], [7.292, 1.156, 8.071], [1.205, 5.188, 11.487], [5.41, 6.345, 5.935], [4.031, 7.135, 9.788], [6.736, 7.254, 5.626], [0.29, 0.104, 9.969], [0.376, 8.959, 7.676], [8.032, 5.595, 7.926], [9.531, 3.603, 8.487], [0.558, 3.048, 8.509], [3.46, 4.846, 8.507], [6.916, 9.828, 6.224], [5.276, 2.885, 12.805], [3.896, 0.914, 11.692], [0.179, 8.973, 6.078], [4.008, 6.889, 5.241], [3.392, 2.081, 8.529], [5.607, 4.732, 5.611], [1.236, 3.58, 11.511], [7.649, 8.38, 6.416], [3.836, 6.4, 8.385], [9.908, 4.815, 6.106], [5.872, 1.86, 5.962], [9.615, 0.076, 11.052], [5.21, 6.528, 7.534], [0.882, 8.136, 10.077], [9.513, 2.07, 13.184], [7.77, 8.082, 8.027], [5.257, 7.126, 10.895], [9.175, 6.729, 9.934], [9.162, 8.438, 5.779], [3.307, 0.58, 7.907], [7.845, 6.785, 9.01], [9.854, 0.601, 12.535], [10.46, 3.079, 12.359], [0.934, 4.253, 6.0], [2.642, 3.12, 12.161], [4.21, 3.451, 8.793], [7.244, 0.854, 9.616], [9.873, 1.96, 14.738], [1.007, 9.421, 9.103], [1.083, 6.178, 12.786], [0.987, 2.714, 5.379], [4.589, 3.265, 10.359], [1.383, 4.032, 7.53], [1.86, 5.415, 5.367], [4.829, 0.07, 7.655], [1.124, 3.013, 9.996], [6.036, 0.204, 10.265], [2.594, 0.757, 6.452], [7.766, 3.491, 6.447], [7.957, 2.484, 13.069], [0.278, 0.039, 5.571], [2.464, 6.873, 5.838], [5.272, 8.5, 11.714], [0.528, 1.597, 7.76], [10.013, 7.733, 10.867], [1.073, 1.298, 6.23], [10.697, 5.28, 17.915], [1.916, 0.445, 15.985], [9.236, 5.19, 19.333], [3.165, 8.691, 23.047], [1.694, 8.694, 21.654], [3.562, 1.713, 15.178], [9.665, 8.702, 21.447], [3.167, 1.689, 23.047], [9.382, 8.774, 19.354], [10.838, 0.025, 19.764], [7.511, 5.166, 17.89], [2.019, 10.442, 23.468], [10.74, 1.638, 17.645], [3.166, 5.187, 23.045], [11.083, 3.44, 21.932], [2.735, 4.557, 18.981], [8.42, 5.193, 23.031], [4.464, 6.94, 23.417], [5.829, 6.942, 21.942], [4.345, 1.554, 19.358], [4.463, 10.44, 23.422], [8.217, 3.378, 19.469], [8.035, 1.56, 17.714], [4.989, 6.392, 17.369], [9.666, 1.692, 21.449], [5.61, 1.331, 17.861], [1.698, 5.19, 21.648], [5.827, 10.441, 21.944], [4.504, 5.286, 19.048], [7.91, 8.929, 17.837], [5.606, 10.346, 19.832], [2.772, 8.781, 17.748], [4.411, 8.695, 21.461], [10.78, 6.979, 19.851], [10.812, 8.727, 17.905], [5.484, 3.42, 19.691], [2.679, 1.875, 18.303], [6.941, 8.693, 21.648], [5.83, 3.44, 21.941], [1.391, 3.501, 18.174], [10.719, 3.36, 19.793], [6.943, 1.69, 21.655], [1.574, 3.541, 16.136], [11.084, 6.942, 21.93], [4.23, 8.698, 19.355], [9.716, 6.945, 23.4], [7.273, 10.439, 23.466], [8.418, 8.693, 23.033], [9.669, 5.194, 21.446], [6.849, 7.162, 17.994], [2.019, 3.442, 23.468], [9.714, 10.444, 23.41], [4.415, 1.688, 21.461], [3.087, 10.37, 19.636], [1.641, -0.029, 18.219], [3.881, 10.009, 15.504], [8.421, 1.69, 23.037], [11.081, 10.444, 21.934], [4.463, 3.437, 23.417], [4.072, 7.882, 16.255], [9.352, 1.664, 19.303], [6.943, 5.193, 21.647], [7.274, 3.445, 23.462], [2.022, 6.939, 23.463], [5.692, 7.002, 19.751], [9.714, 3.443, 23.402], [1.484, 7.038, 18.214], [4.415, 5.188, 21.461], [6.789, 3.166, 17.904], [1.697, 1.693, 21.652], [7.275, 6.943, 23.461], [8.321, 7.005, 19.433], [5.286, 10.269, 11.959], [3.72, 4.682, 14.602], [4.184, 6.192, 13.436], [0.619, 5.375, 14.116], [3.128, 6.963, 19.412], [6.27, 0.492, 13.334], [7.614, 7.121, 15.751], [3.209, 0.554, 15.537], [2.494, 6.855, 13.146], [6.922, -0.006, 18.295], [2.006, 5.127, 15.228], [10.407, 7.216, 12.335], [6.288, 2.671, 15.145], [4.872, 7.373, 14.626], [5.413, 8.802, 17.645], [8.137, 7.958, 15.112], [2.37, 6.56, 16.38], [4.618, 3.346, 15.521], [8.659, 8.752, 14.472], [0.732, 1.925, 15.813], [8.293, -0.005, 19.728]]}, "run_times": ["melt and quench of 2 cells with the learned potential PET-MAD, 64 runs (165 atoms): 2,053 to 5,381 s each on 4 vCPUs (AMD EPYC, Intel Xeon).", "r²SCAN relaxation, 126 runs (165 atoms): 139 to 1,157 s each on 16 vCPUs (AMD EPYC, Intel Xeon).", "HSE06 single point, 4 runs (165 atoms): 400 to 751 s each on 16 vCPUs (AMD EPYC, Intel Xeon)."]}